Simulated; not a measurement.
{"formula": "YSc3O6", "space_group": "P2_1/m", "property": "spin–orbit splittings at the band edges", "method": {"name": "r²SCAN with spin–orbit coupling", "program": "dft", "known_error": "In our tests on 11 semiconductors with no atom heavier than tellurium, r²SCAN's split-off energies were typically 5% under the measured ones (in Carrier and Wei, arXiv:cond-mat/0403409), while its gaps are usually too narrow, and its spin splittings have had only one test against measurement (Sakano et al., arXiv:1205.3005)."}, "notes": ["The bands, and so the gap, were made self-consistent with spin–orbit coupling, with no atom moved.", "The crystal has an inversion, which with time reversal keeps every level twofold, so no band's spins are split.", "The remaining notes are on the crystal's structure and ground state.", "The gap in r²SCAN is typically 20 to 30% too narrow, by our tests."], "values": {"r²SCAN_gap_without_the_coupling_eV": 3.19, "r²SCAN_gap_with_the_coupling_eV": 3.19, "valence_top_at": "Γ", "conduction_bottom_at": "Γ", "valence_spin_splitting_meV": 0, "valence_spin_splitting_coefficient_α_eV_Å": 0, "conduction_spin_splitting_meV": 0, "conduction_spin_splitting_coefficient_α_eV_Å": 0}, "structure": {"cell": {"a": 8.65, "b": 3.183, "c": 8.791, "beta": 108.04}, "sites": [["Y", "2e", 0.0567, 0.25, 0.1948], ["Sc", "2e", 0.1676, 0.25, 0.5907], ["Sc", "2e", 0.4519, 0.25, 0.3308], ["Sc", "2e", 0.677, 0.25, 0.0091], ["O", "2e", 0.1179, 0.25, 0.9559], ["O", "2e", 0.3975, 0.25, 0.5584], ["O", "2e", 0.465, 0.25, 0.102], ["O", "2e", 0.722, 0.25, 0.7703], ["O", "2e", 0.7949, 0.25, 0.2573], ["O", "2e", 0.9243, 0.25, 0.5924]], "relaxed_in": "r²SCAN", "starting_structure": "a calculated one from the Alexandria database"}, "ground_state": {"method": "r²SCAN", "program": "dft", "energy_above_hull_meV_per_atom": 42, "magnetic_order": "none"}, "notes_on_the_results": {"notes": ["Without the coupling, neither edge is a threefold level that lies clear of the other bands, so no split-off energy is given."]}, "run_times": {"this_property": ["r²SCAN+SOC single point with band energies (20 atoms, 48 k-points, with a search for the band edges): 2.6 min on 16 vCPUs (AMD EPYC)."]}}